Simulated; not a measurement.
{"formula": "C11H11N3O2S", "space_group": "P-1", "property": "spin–orbit splittings at the band edges", "method": {"name": "r²SCAN with spin–orbit coupling", "program": "dft", "known_error": "In our tests on 11 semiconductors with no atom heavier than tellurium, r²SCAN's split-off energies were typically 5% under the measured ones (in Carrier and Wei, arXiv:cond-mat/0403409), while its gaps are usually too narrow, and its spin splittings have had only one test against measurement (Sakano et al., arXiv:1205.3005)."}, "notes": ["The bands, and so the gap, were made self-consistent with spin–orbit coupling, with no atom moved.", "The crystal has an inversion, which with time reversal keeps every level twofold, so no band's spins are split.", "Coordinates of k are in the reciprocal axes of the conventional cell.", "The remaining notes are on the crystal's structure and ground state.", "In a crystal of molecules, the gap in r²SCAN+rVV10 was typically 35 to 45% narrower than by G₀W₀ in our tests."], "structure": {"cell": {"a": 5.868, "b": 7.742, "c": 11.929, "alpha": 83.46, "beta": 89.91, "gamma": 90.66}, "sites": [["C", "2i", 0.0696, 0.2665, 0.3819], ["C", "2i", 0.0941, 0.419, 0.3102], ["C", "2i", 0.119, 0.7441, 0.5471], ["C", "2i", 0.221, 0.4701, 0.6177], ["C", "2i", 0.2679, 0.1595, 0.9101], ["C", "2i", 0.2961, 0.7185, 0.0491], ["C", "2i", 0.3286, 0.1952, 0.0178], ["C", "2i", 0.3511, 0.7579, 0.1562], ["C", "2i", 0.3864, 0.7026, 0.8452], ["C", "2i", 0.4287, 0.1835, 0.8241], ["C", "2i", 0.4539, 0.7423, 0.9605], ["H", "2i", 0.1875, 0.1603, 0.3812], ["H", "2i", 0.099, 0.1122, 0.8923], ["H", "2i", 0.1261, 0.6701, 0.0333], ["H", "2i", 0.1566, 0.8587, 0.4888], ["H", "2i", 0.2346, 0.4378, 0.2504], ["H", "2i", 0.2163, 0.7514, 0.8236], ["H", "2i", 0.2243, 0.7443, 0.2231], ["H", "2i", 0.2061, 0.1723, 0.0864], ["H", "2i", 0.3808, 0.5618, 0.8417], ["H", "2i", 0.5061, 0.3552, 0.5537], ["H", "2i", 0.5036, 0.7618, 0.7806], ["O", "2i", 0.1293, 0.0741, 0.687], ["O", "2i", 0.4597, 0.9489, 0.3596], ["N", "2i", 0.0502, 0.4488, 0.6916], ["N", "2i", 0.2644, 0.6133, 0.5457], ["N", "2i", 0.3716, 0.3365, 0.612], ["S", "2i", 0.3571, 0.1434, 0.6863]], "relaxed_in": "r²SCAN+rVV10", "starting_structure": "a measured one from the Crystallography Open Database"}, "values": {"r²SCAN_gap_without_the_coupling_eV": 3.39, "r²SCAN_gap_with_the_coupling_eV": 3.39, "valence_top_at": "zone-boundary point k = (0, 0.5, 0)", "conduction_bottom_at": "zone-boundary point k = (0.5, −0.5, 0)", "valence_spin_splitting_meV": 0, "valence_spin_splitting_coefficient_α_eV_Å": 0, "conduction_spin_splitting_meV": 0, "conduction_spin_splitting_coefficient_α_eV_Å": 0}, "ground_state": {"method": "r²SCAN+rVV10", "program": "dft", "energy_above_hull_meV_per_atom": 236, "magnetic_order": "none"}, "notes_on_the_results": {"notes": ["Without the coupling, neither edge is a threefold level that lies clear of the other bands, so no split-off energy is given.", "The remaining notes are on the crystal's structure and ground state.", "Its volume ends 7% smaller than in the measured structure from which it began. The calculation leaves out thermal and zero-point expansion."]}, "run_times": {"this_property": ["r²SCAN single point, 2 runs (56 atoms): 8 s (18 k-points) and 12 s (80 k-points) on 16 vCPUs.", "r²SCAN single point with band energies, 2 runs (56 atoms, 18 k-points): 13 s (bands at 74 k-points) and 55 s (bands at 104 k-points) on 16 vCPUs.", "r²SCAN+SOC single point with band energies (56 atoms, 18 k-points, with a search for the band edges over many further k-points): 33 s on 16 vCPUs (Intel Xeon).", "Together these used 32 vCPU-minutes."]}}